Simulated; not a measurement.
{"formula": "YbBO3", "space_group": "R-3c", "property": "a calculation that gave no result", "of": {"calculation": "harmonic phonons", "settings": {"functional": "r2SCAN"}}, "method": {"name": "harmonic phonons, for the crystal as relaxed in r²SCAN", "program": "dft"}, "notes": ["The remaining notes are on the crystal's structure and ground state.", "The measured crystal that matches it was made under high pressure, and may be only metastable at normal pressure.", "A real form can lie above another if it is made at high pressure or temperature. DFT can also misrank two forms, as r²SCAN puts rutile above anatase, and hcp Co above bcc.", "r²SCAN binds trivalent Yb too weakly, by about 0.6 eV for each Yb atom beyond its usual error, and divalent YbCl₂ by 0.4, in our tests against measurement. It also puts Yb's filled 4f levels too high, which narrows the gap of a compound of divalent Yb or closes it.", "Beside the open 4f shell of trivalent Ce, Eu or Yb, the gap in r²SCAN usually opens at the 4f levels, and was 4 to 8 times too narrow in our tests on five oxides.", "r²SCAN can choose the wrong magnetic order, or give one to a crystal that really has none."], "caution": "The crystal's structure or ground state is in some doubt; see the notes after the results.", "structure": {"cell": {"a": 4.923, "c": 16.308}, "sites": [["Yb", "6b", 0, 0, 0], ["B", "6a", 0, 0, 0.25], ["O", "18e", 0.2798, 0, 0.25]], "relaxed_in": "r²SCAN", "starting_structure": "a calculated one from the Materials Project"}, "ground_state": {"method": "r²SCAN", "program": "dft", "energy_above_hull_meV_per_atom": 35, "magnetic_order": "antiferromagnetic", "kind_of_order_is_decided_in_this_method": false}, "notes_on_the_results": {"notes": ["It was stopped before it finished.", "The remaining notes are on the crystal's structure and ground state.", "The crystal lies 35 meV per atom above another structure of this formula, one built by analogy with a form of ErBO₃, in space group C2/c.", "The magnetic order is undecided, since the lowest states are too close to rank with confidence.", "The gap depends on the order: in r²SCAN and on the same k-points, another state, with a net moment of 1.0 μB per formula unit, has a gap that is 0.16 eV narrower.", "In its magnetic order, a distortion strains the crystal by up to 1.0% and shifts atoms by up to 0.02 Å, which is averaged out in the structure that is given."]}, "run_times": {"this_calculation": ["r²SCAN single point, 6 runs (20 atoms, 240 k-points, spin-polarised): 8.6 to 68 min each on 16 vCPUs (Intel Xeon), summing to 4.4 h.", "r²SCAN single point, 63 runs (spin-polarised): from 8.0 min (20 atoms, 240 k-points) to 2.0 h (40 atoms, 120 k-points) on 32 vCPUs (Intel Xeon), summing to 34 h.", "r²SCAN single point, with its SCF unconverged, 101 runs (spin-polarised): from 12 min (20 atoms, 240 k-points) to 90 min (40 atoms, 120 k-points) on 16 vCPUs, summing to 72 h.", "PBEsol+U single point, 4 runs (20 atoms, spin-polarised): from 14 s (24 k-points, light settings) to 2.4 min (36 k-points) on 4 vCPUs (Intel Xeon), summing to 3.3 min.", "PBEsol+U single point (20 atoms, 160 k-points, spin-polarised): 17 s on 16 vCPUs (AMD EPYC).", "PBEsol+U search for the lowest filling of the orbitals, 2 runs (20 atoms, 12 k-points, spin-polarised, light settings): 12 s to 2.1 min each on 4 vCPUs (Intel Xeon).", "PBEsol+U relaxation (20 atoms, 36 k-points, spin-polarised, 5 steps): 67 s on 16 vCPUs (Intel Xeon).", "PBEsol+U single point with band energies, 2 runs (20 atoms, 160 k-points, spin-polarised): 47 s (bands at 98 k-points) and 53 s (bands at 31 k-points) on 16 vCPUs (Intel Xeon).", "PBEsol+U DFPT permittivity and Born charges with their ground state (20 atoms, 72 k-points, 288-point k-mesh for the field's response in a reduced basis, spin-polarised): 6.2 min on 16 vCPUs (Intel Xeon).", "Together these used 2298 vCPU-hours."]}}